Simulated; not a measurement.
{"formula": "Ti2AgAu", "space_group": "Pmma", "property": "electric field gradients and quadrupole couplings", "method": {"name": "r²SCAN", "program": "dft", "known_error": "These runs use's own PAW data, which differ from the ground state's."}, "notes": ["The gradients are for atoms at rest. Vzz is the tensor's principal value of largest size. A coupling is the size of eQVzz/h, for the isotope's tabulated quadrupole moment Q (Stone, IAEA, INDC(NDS)-0833, 2021). A site's number counts its element's sites in the structure's order.", "Spin–orbit coupling is left out, which can move the gradients at and beside Au. In our tests it moved some heavy elements' by next to nothing, and Bi's in Bi₂Se₃ by over half."], "caution": "Some of these results are doubtful; see the notes after them.", "values": {"sites": {"Ti1": {"Vzz_1e21_V_per_m2": 2.53, "asymmetry": 0.56, "isotope": "49Ti", "quadrupole_coupling_size_MHz": 15.1, "highest_NQR_line_MHz": 3.13}, "Ti2": {"Vzz_1e21_V_per_m2": 2.49, "asymmetry": 0.65, "isotope": "49Ti", "quadrupole_coupling_size_MHz": 14.9, "highest_NQR_line_MHz": 3.05}, "Ag": {"Vzz_1e21_V_per_m2": -6.59, "asymmetry": 0.38}, "Au": {"Vzz_1e21_V_per_m2": -18.6, "asymmetry": 0.29, "Vzz_axis": "along c", "isotope": "197Au", "quadrupole_coupling_size_MHz": 246, "highest_NQR_line_MHz": 125}}}, "structure": {"cell": {"a": 4.639, "b": 4.64, "c": 6.244}, "sites": [["Ti", "2e", 0.25, 0, 0.1283], ["Ti", "2f", 0.25, 0.5, 0.8655], ["Ag", "2e", 0.25, 0, 0.6272], ["Au", "2f", 0.25, 0.5, 0.3593]], "relaxed_in": "r²SCAN", "starting_structure": "a calculated one from the Open Quantum Materials Database"}, "ground_state": {"method": "r²SCAN", "program": "dft", "energy_above_hull_meV_per_atom": 48, "magnetic_order": "none"}, "notes_on_the_results": {"notes": ["By Löwdin's projections in the DFT code, Au's d orbitals hold 9.59 electrons, and dxy + dx²−y² − (dxz + dyz)/2 − dz² is +0.02, with z along the axis of Vzz. These counts move charge from anions to cations, so they compare only between sites with like neighbours, and to about 0.03 electron. A positive imbalance makes Vzz more positive, but uneven p orbitals, which aren't counted, often outweigh it.", "The gradient at Au is less sure than the known error says. Those of linear gold(I) were 11 to 38% too small, and those of square-planar gold(III) up to 1.9 mm/s off, most of all where the measured one is near zero.", "At Ti1, Ti2 and Ag, a coarser mesh of k-points may change the gradient by up to a quarter, or by 0.04 × 10²¹ V/m² where it is small."]}, "run_times": {"this_property": ["r²SCAN single point with electric field gradients (8 atoms, 2,970 k-points): 2.4 min on 4 vCPUs (Intel Xeon).", "r²SCAN single point with electric field gradients on a coarser k-mesh as a check (8 atoms, 1,400 k-points): 1.9 min on 4 vCPUs (Intel Xeon).", "r²SCAN single point (8 atoms, 640 k-points): 18 s on 4 vCPUs (AMD EPYC).", "Together these used 18 vCPU-minutes."]}}